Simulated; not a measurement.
{"film": "amorphous In–Ga–Zn oxide (In:Ga:Zn = 1:2:1)", "defect": "one added H", "method": "Plane-wave PAW DFT in VASP 6.6.1, with the potentials In_d, Ga_d_GW, Zn, O and H, at 450 eV, in a periodic amorphous cell of about 72 metal atoms, made self-consistent at the one k-point (¼, ¼, ¼). Each run begins with a rough one in PBEsol, which in a charged cell gives a BRMIX warning, as it starts from neutral atoms. Every run is a single point at a structure that r²SCAN relaxed in our DFT code, in a cell that a learned potential had quenched. A defect's structure is a minimum from a search about one site. It needn't be the lowest there, nor its charge the stable one. The cell has one defect for about 100 O, and a uniform background cancels any charge. Its O are matched to the perfect film's by the least movement, which also names any vacant site, and a distance from the defect is from the nearest of that site and its H. r²SCAN and LAK are meta-GGAs, and HSE06 is a screened hybrid. A quadrupole coupling, as NMR sees it, is C_Q = eQV_zz/h, where V_zz is the largest principal value in size of the electric field gradient at the nucleus, with the atoms at rest and no spin. η is that tensor's asymmetry, from 0 to 1, and near 1 the sign of C_Q means little. Q is 2.85783 for ²H, −25.58 for ¹⁷O, 772 for ¹¹⁵In, 107 for ⁷¹Ga and 122 for ⁶⁷Zn, in mb (Pyykkö, Mol. Phys. 116, 1328, 2018), the last good to 8%. The cores are frozen, so their polarisation is left out. The atoms described are any H, any hydroxyl's O, the nearest metal to any H on metal and, where electrons are trapped, the nearby metal or pair of metals whose spheres gain most s electrons in r²SCAN. Beside an H, those must also match the metals that hold the electrons in our DFT code. If that leaves no O or no metal, the most changed one is added, which is that within 4 Å whose 1s level the defect moves most, up or down. In, Ga and Zn count as bonded to O within 2.65, 2.35 and 2.5 Å, and to H within 2.45, 2.2 and 2.25, and H to O within 1.3.", "film's_making": "The film is modelled by 8 cubic, periodic and stoichiometric cells of 171 atoms, with no surface and no hydrogen of their own. A learned potential cooled each from a melt, at 10 K/ps from 1,900 to 700 K, at no pressure. r²SCAN relaxed the cells to zero pressure, though a cube keeps a shear stress of about 1 GPa, and aged them: it put a vacancy (neutral, and +2) or a proton at each O, or a hydride beside each metal atom, relaxed, undid that and relaxed again, and kept any form that was over 0.04 eV lower with no O–O or metal–metal bond. A wider search can still find lower ones. A sputtered or ALD film isn't made so, and its structure may differ.", "known_errors": "Against PySCF's r²SCAN with all electrons in 11 small molecules, the gradients at In, Ga and Zn were on average 10 to 12% too small with the usual potentials, and 2 to 4% with semicore ones, which free the next s and p shells. With either they were about 4% too small at O, and 3% too large at H. In four cells of amorphous InGaZnO₄, semicore potentials raised In's by 10%, Ga's by 9% and Zn's by 4%. No value here is corrected for that. In five defects' cells with the usual potentials, a cutoff of 600 eV or four k-points moved an element's in r²SCAN by under 1% on average. No larger cell was tried, and no second code has repeated a film.", "lab_check": "Against seven measured couplings of Zn, Ga and O in crystalline oxides and hydroxides, r²SCAN's median miss was 20%, which misses our bar of 15%, LAK's 20% and HSE06's 18%. r²SCAN's were 20 to 26% too small at three Ga, 43% at the one Zn, and up to 17% too large at three O. With semicore potentials, which we tried afterwards, its median miss was 18%. We found none at In or H, or in a film.", "series": "Quadrupole couplings: added H atoms in amorphous In–Ga–Zn oxide (In:Ga:Zn = 1:2:1)", "cell": {"name": "cell 4, site 90", "atoms_with_no_defect": "In18 Ga36 Zn18 O99", "side_Å": 12.97, "film's_density_g/cm³": 5.66}, "charge": "+1", "hydrogen_is": "a hydroxyl", "atoms_within_4_Å_of_the_defect_or_described_below,_by_their_numbers_in_this_cell,_xyz_in_Å": "H 171: 0.00 0.00 0.00; O 90: -0.77 -0.43 0.40; Zn 67: -0.26 -0.70 2.34; Zn 61: -2.33 0.79 0.14; Zn 59: -0.93 -2.21 -0.68; O 88: 0.38 2.55 -0.05; O 133: -0.09 -1.39 -2.21; O 122: 1.55 -1.22 1.92; O 151: 2.81 0.98 0.60; Ga 52: 1.73 2.39 1.18; Ga 39: 0.76 2.46 -1.87; O 145: -2.92 0.35 -1.62; O 100: -0.79 1.96 -2.72; In 9: -1.56 -0.17 -3.09; O 166: 2.26 1.41 -2.30; O 157: -1.20 0.64 3.27; Ga 40: 3.15 -0.39 1.85; O 72: -2.58 2.56 0.80; Ga 31: 3.48 0.72 -1.10; Ga 23: 1.23 -3.05 1.77; O 119: -0.11 -3.70 0.51; O 136: 1.37 2.02 2.92; O 156: 3.17 -1.15 -1.78; O 73: -0.52 -2.58 2.80; O 93: -2.63 -2.81 -0.04; O 74: -3.58 -0.07 1.61; Zn 56: -1.03 3.75 0.86", "nuclei": [{"nucleus": "²H of atom 171", "is": "a hydroxyl's H", "neighbours_(and_how_many_O_each_metal_has)": "nearest O at 0.967 and 2.58 Å; its O has Zn at 1.99 Å (4 O), Zn at 2.03 Å (4 O), Zn at 2.09 Å (4 O)", "C_Q_MHz": {"r²SCAN": 0.299, "LAK": 0.299, "HSE06": 0.301}, "η": {"r²SCAN": 0.01, "LAK": 0.01, "HSE06": 0.01}}, {"nucleus": "¹⁷O of atom 90", "is": "a hydroxyl's O", "neighbours_(and_how_many_O_each_metal_has)": "Zn at 1.99 Å (4 O), Zn at 2.03 Å (4 O), Zn at 2.09 Å (4 O); H at 0.967 Å", "from_the_defect_Å": 0.97, "in_the_perfect_film": "Zn at 1.93 Å (4 O), Zn at 1.94 Å (4 O), Zn at 2.01 Å (4 O), Ga at 2.02 Å (5 O)", "moved_from_there_Å": 0.82, "in_the_perfect_film_in_r²SCAN": {"C_Q_MHz": 1.45, "η": 0.56}, "C_Q_MHz": {"r²SCAN": -6.37, "LAK": -6.7, "HSE06": -6.4}, "η": {"r²SCAN": 0.16, "LAK": 0.16, "HSE06": 0.16}}, {"nucleus": "⁶⁷Zn of atom 59", "is": "the most changed metal within 4 Å", "neighbours": "O at 1.92, 1.92, 2.08 and 2.09 Å; nearest metal In at 3.21 Å", "from_the_defect_Å": 2.5, "in_the_perfect_film": "O at 1.91, 1.92, 2.01 and 2.10 Å; nearest metal Ga at 2.94 Å", "moved_from_there_Å": 0.06, "in_the_perfect_film_in_r²SCAN": {"C_Q_MHz": -26.4, "η": 0.34}, "C_Q_MHz": {"r²SCAN": -28.2, "LAK": -28.5, "HSE06": -29.5}, "η": {"r²SCAN": 0.25, "LAK": 0.27, "HSE06": 0.25}}], "other_atoms_within_4_Å": {"columns": "the atom (and its neighbours), its distance from the defect in Å, C_Q in MHz in the perfect film in r²SCAN, the same here in r²SCAN, LAK and HSE06, and η here in r²SCAN", "rows": ["Zn 67 (4 O) 2.46 17.5 -24.4 -24.6 -25.4 0.81", "Zn 61 (4 O) 2.47 39.6 24.3 24.7 24.8 0.76", "O 88 (Ga2Zn) 2.58 5.09 4.97 4.58 5.16 0.72", "O 133 (In2Zn) 2.61 5.81 5.70 5.24 5.95 0.15", "O 122 (Ga2Zn) 2.75 5.24 5.14 4.70 5.34 0.59", "O 151 (Ga3) 3.04 5.76 5.61 5.19 5.87 0.37", "Ga 52 (4 O) 3.18 11.8 14.0 13.9 14.4 0.29", "Ga 39 (4 O) 3.18 11.5 11.7 11.6 12.1 0.62", "O 145 (InZn2) 3.36 4.28 4.33 4.12 4.45 0.12", "O 100 (InGa2) 3.45 6.37 6.43 6.05 6.65 0.31", "In 9 (6 O) 3.46 -206 -205 -205 -218 0.81", "O 166 (InGa2) 3.52 5.87 5.79 5.49 5.99 0.41", "O 157 (InGaZn) 3.54 5.02 5.07 4.64 5.32 0.28", "Ga 40 (4 O) 3.67 12.1 12.4 12.5 13.1 0.94", "O 72 (GaZn2) 3.72 3.26 3.11 2.94 3.21 0.43", "Ga 31 (4 O, was 5 O) 3.72 25.7 25.6 26.0 26.5 0.57", "Ga 23 (5 O) 3.74 9.3 9.8 9.8 10.1 0.81", "O 119 (InGa2Zn) 3.74 1.13 1.25 1.21 1.22 0.51", "O 136 (InGa2) 3.81 5.61 5.60 5.27 5.78 0.62", "O 156 (In3Ga) 3.81 -2.98 -2.98 -2.82 -3.08 0.81", "O 73 (In2GaZn) 3.85 -2.00 1.81 1.60 1.93 0.92", "O 93 (InGaZn2) 3.85 2.02 2.80 2.75 2.77 0.78", "O 74 (InGa2Zn) 3.92 3.93 2.61 2.49 2.72 0.83", "Zn 56 (4 O) 3.98 -20.6 -19.7 -19.8 -20.6 0.82"]}, "run_times": ["r²SCAN ground state, with core levels and field gradients, in VASP, 2 runs (171 to 172 atoms): 852 to 1,137 s each on 16 vCPUs (AMD EPYC).", "LAK ground state, with core levels and field gradients, in VASP (172 atoms): 1,012 s on 16 vCPUs (AMD EPYC).", "HSE06 ground state, with core levels and field gradients, in VASP (172 atoms): 4,555 s on 16 vCPUs (AMD EPYC)."]}